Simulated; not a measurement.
{"formula": "C16H13ClO3S", "space_group": "P-1", "property": "effective masses", "method": {"name": "r²SCAN+rVV10 without spin–orbit coupling or phonons, as the bare bands' conductivity masses, averaged over each edge's carriers at 300 K", "program": "The DFT code and BoltzTraP2 26.3.1"}, "notes": ["A carrier's mass is the harmonic mean over directions.", "The distance to the next band is the least at one k-point, among the states within 0.1 eV of the edge.", "Values are capped at 50 mₑ. A heavier mass is only rough, and the interpolation's noise can make it far too light.", "Coordinates of k are in the reciprocal axes of the conventional cell.", "The remaining notes are on the crystal's structure and ground state.", "In a crystal of molecules, the gap in r²SCAN+rVV10 was typically 35 to 45% narrower than by G₀W₀ in our tests."], "structure": {"cell": {"a": 8.018, "b": 8.811, "c": 10.494, "alpha": 83.82, "beta": 81.89, "gamma": 71.44}, "sites": [["C", "2i", 0.0094, 0.3525, 0.3183], ["C", "2i", 0.0831, 0.6913, 0.5588], ["C", "2i", 0.0942, 0.5286, 0.1803], ["C", "2i", 0.1068, 0.2696, 0.2154], ["C", "2i", 0.1174, 0.6704, 0.1245], ["C", "2i", 0.1641, 0.3821, 0.1233], ["C", "2i", 0.2164, 0.6618, 0.0043], ["C", "2i", 0.2607, 0.3771, 0.0014], ["C", "2i", 0.2874, 0.518, 0.9419], ["C", "2i", 0.2898, 0.128, 0.6621], ["C", "2i", 0.3146, 0.0331, 0.7768], ["C", "2i", 0.3779, 0.9877, 0.2542], ["C", "2i", 0.3987, 0.8931, 0.3692], ["C", "2i", 0.3923, 0.5177, 0.8116], ["C", "2i", 0.4328, 0.1662, 0.5919], ["C", "2i", 0.4802, 0.9762, 0.8206], ["H", "2i", 0.0403, 0.8206, 0.5383], ["H", "2i", 0.058, 0.6317, 0.4808], ["H", "2i", 0.0619, 0.7821, 0.171], ["H", "2i", 0.1604, 0.1725, 0.6287], ["H", "2i", 0.2263, 0.6503, 0.5633], ["H", "2i", 0.2026, 0.006, 0.8331], ["H", "2i", 0.2374, 0.7708, 0.957], ["H", "2i", 0.2867, 0.8663, 0.4256], ["H", "2i", 0.3107, 0.2666, 0.9523], ["H", "2i", 0.354, 0.6367, 0.7616], ["H", "2i", 0.3736, 0.4318, 0.7516], ["H", "2i", 0.4659, 0.5155, 0.1795], ["H", "2i", 0.4978, 0.9048, 0.9112], ["O", "2i", -0.0009, 0.5101, 0.2978], ["O", "2i", 0.0462, 0.0008, 0.2946], ["O", "2i", 0.1803, 0.0367, 0.0682], ["S", "2i", 0.1637, 0.0648, 0.203], ["Cl", "2i", 0.4015, 0.2915, 0.4519]], "relaxed_in": "r²SCAN+rVV10", "starting_structure": "a measured one from the Crystallography Open Database"}, "values": {"electron_mass_mₑ": 10, "electron_masses_by_direction_mₑ": {"along c": 4.0, "at 7° from the normal to the bc plane": 36, "at 8° from b": "over 50"}, "electron_density_of_states_mass_mₑ": 9.6, "effective_density_of_conduction_states_at_300_K_per_cm3": 7.5e+20, "conduction_bottom_at": "Γ", "distance_to_the_next_conduction_band_eV": 0.04, "hole_mass_mₑ": 5.8, "hole_masses_by_direction_mₑ": {"along a": 2.0, "at 6° from the normal to the ab plane": "over 50", "at 10° from the normal to the ac plane": "over 50"}, "hole_density_of_states_mass_mₑ": 8.7, "effective_density_of_valence_states_at_300_K_per_cm3": 6.4e+20, "valence_top_at": "zone-boundary point k = (0.5, 0, 0)", "distance_to_the_next_valence_band_eV": 0.05}, "ground_state": {"method": "r²SCAN+rVV10", "program": "dft", "energy_above_hull_meV_per_atom": 230, "magnetic_order": "none"}, "notes_on_the_results": {"notes": ["Electrons, whose edge lies at Γ: 4.02 mₑ along c, 35.5 at 7° from the normal to the bc plane and 110 at 8° from b, with a harmonic mean of 10.5. Their density-of-states mass, with all bands and valleys, is 9.62 mₑ. At the edge's own wavevector, the next band lies 0.23 eV higher. Among the states within 0.1 eV of the edge, that vertical distance falls to about 0.04 eV.", "Holes, whose edge lies at the zone-boundary point k = (0.5, 0, 0): 2.00 mₑ along a, 67 at 6° from the normal to the ab plane and 440 at 10° from the normal to the ac plane, with a harmonic mean of 5.80. Their density-of-states mass, with all bands and valleys, is 8.70 mₑ. At the edge's own wavevector, the next band lies 0.05 eV lower. Among the states within 0.1 eV of the edge, that vertical distance is no smaller."], "on_the_method": {"known_error": "We have no test on crystals of molecules or on bands as narrow as its electrons' and holes', whose masses depend strongly on the functional, and whose real carriers often hop as small polarons."}}, "run_times": {"this_property": ["r²SCAN+rVV10 single point with band energies, 5 runs (68 atoms, 18 k-points): from 13 s (bands at 2 k-points) to 2.3 min (bands at 320 k-points) on 16 vCPUs (Intel Xeon), summing to 6.8 min.", "BoltzTraP2, band interpolation and Boltzmann transport (68 atoms, 6 bands, 293 irreducible k-points): 3 s on 4 vCPUs (AMD EPYC).", "Together these used 1.8 vCPU-hours."]}}